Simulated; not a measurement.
{"formula": "LuBiO3", "space_group": "C2/c", "property": "infrared spectrum", "method": {"name": "r²SCAN, from the harmonic vibrations at Γ and the Born charges", "program": "dft", "known_error": "In our tests of r²SCAN on 200 measured infrared and Raman lines of 41 crystals, half of the frequencies were within 1.6% and nine in ten within 7%, soft ones worst, but no intensity was compared with a measurement."}, "notes": ["By symmetry, the optical modes are 13Ag + 14Bg, seen in Raman spectra alone; and 15Au + 15Bu, seen in infrared spectra alone.", "Only a few kinds of bond are examined in naming a mode's motion, so it may also stretch others.", "The lines are at their harmonic, transverse frequencies. Stability away from Γ wasn't calculated. Intensities are areas, averaged over directions and for a mole of the formula as it's written. A relative one has the largest as 100, and is null where symmetry forbids the line. Brackets give the direction of the field that is absorbed. Only the main shares of the kinetic energy are given.", "The values leave out spin–orbit coupling.", "The remaining notes are on the crystal's structure and ground state.", "With spin–orbit coupling a gap in r²SCAN is usually too narrow, so it needn't be nearer the real one than the gap without."], "caution": "Some of these results are doubtful; see the notes after them.", "values": {"infrared_active_lines": 30, "strongest_line_cm-1": 231, "its_intensity_km_per_mol": 661, "total_intensity_km_per_mol": 4059, "highest_polar_longitudinal_frequency_cm-1": 605, "lines": [{"frequency_cm-1": 42, "symmetry": "Bu (⊥ b)", "relative_intensity": 11, "raman_active": false, "kinetic_energy": "O 45%, Lu 30%, Bi 24%"}, {"frequency_cm-1": 45, "symmetry": "Bg", "relative_intensity": null, "raman_active": true, "kinetic_energy": "Bi 68%, O 23%"}, {"frequency_cm-1": 49, "symmetry": "Ag", "relative_intensity": null, "raman_active": true, "kinetic_energy": "Bi 65%, Lu 22%"}, {"frequency_cm-1": 56, "symmetry": "Au (∥ b)", "relative_intensity": 0, "raman_active": false, "kinetic_energy": "Bi 80%"}, {"frequency_cm-1": 64, "symmetry": "Bu (⊥ b)", "relative_intensity": 4, "raman_active": false, "kinetic_energy": "Bi 68%, Lu 23%"}, {"frequency_cm-1": 68, "symmetry": "Au (∥ b)", "relative_intensity": 0, "raman_active": false, "kinetic_energy": "Bi 78%, Lu 16%"}, {"frequency_cm-1": 85, "symmetry": "Ag", "relative_intensity": null, "raman_active": true, "kinetic_energy": "Bi 90%"}, {"frequency_cm-1": 86, "symmetry": "Bg", "relative_intensity": null, "raman_active": true, "kinetic_energy": "Bi 58%, Lu 22%, O 20%"}, {"frequency_cm-1": 89, "symmetry": "Au (∥ b)", "relative_intensity": 1, "raman_active": false, "kinetic_energy": "Lu 70%, Bi 17%"}, {"frequency_cm-1": 96, "symmetry": "Bg", "relative_intensity": null, "raman_active": true, "kinetic_energy": "Bi 63%, Lu 27%"}, {"frequency_cm-1": 111, "symmetry": "Bg", "relative_intensity": null, "raman_active": true, "kinetic_energy": "O 51%, Bi 37%"}, {"frequency_cm-1": 113, "symmetry": "Bu (⊥ b)", "relative_intensity": 3, "raman_active": false, "kinetic_energy": "Lu 51%, Bi 39%"}, {"frequency_cm-1": 114, "symmetry": "Ag", "relative_intensity": null, "raman_active": true, "kinetic_energy": "Bi 91%"}, {"frequency_cm-1": 134, "symmetry": "Au (∥ b)", "relative_intensity": 0, "raman_active": false, "kinetic_energy": "Lu 76%"}, {"frequency_cm-1": 137, "symmetry": "Bg", "relative_intensity": null, "raman_active": true, "kinetic_energy": "Lu 67%, Bi 28%"}, {"frequency_cm-1": 138, "symmetry": "Bu (⊥ b)", "relative_intensity": 2, "raman_active": false, "kinetic_energy": "Lu 80%"}, {"frequency_cm-1": 150, "symmetry": "Bu (⊥ b)", "relative_intensity": 4, "raman_active": false, "kinetic_energy": "Lu 79%, O 16%"}, {"frequency_cm-1": 154, "symmetry": "Ag", "relative_intensity": null, "raman_active": true, "kinetic_energy": "Lu 68%, Bi 28%"}, {"frequency_cm-1": 158, "symmetry": "Au (∥ b)", "relative_intensity": 7, "raman_active": false, "kinetic_energy": "Lu 52%, O 28%, Bi 20%"}, {"frequency_cm-1": 170, "symmetry": "Au (∥ b)", "relative_intensity": 4, "raman_active": false, "kinetic_energy": "Lu 81%"}, {"frequency_cm-1": 173, "symmetry": "Bg", "relative_intensity": null, "raman_active": true, "kinetic_energy": "Lu 56%, Bi 27%, O 17%"}, {"frequency_cm-1": 174, "symmetry": "Bu (⊥ b)", "relative_intensity": 23, "raman_active": false, "kinetic_energy": "Lu 69%, O 20%"}, {"frequency_cm-1": 176, "symmetry": "Au (∥ b)", "relative_intensity": 0, "raman_active": false, "kinetic_energy": "O 60%, Lu 34%"}, {"frequency_cm-1": 186, "symmetry": "Bu (⊥ b)", "relative_intensity": 1, "raman_active": false, "kinetic_energy": "Lu 69%, Bi 20%"}, {"frequency_cm-1": 209, "symmetry": "Bu (⊥ b)", "relative_intensity": 17, "raman_active": false, "kinetic_energy": "O 94%"}, {"frequency_cm-1": 215, "symmetry": "Ag", "relative_intensity": null, "raman_active": true, "kinetic_energy": "O 91%"}, {"frequency_cm-1": 231, "symmetry": "Bu (⊥ b)", "relative_intensity": 100, "raman_active": false, "kinetic_energy": "O 86%"}, {"frequency_cm-1": 233, "symmetry": "Au (∥ b)", "relative_intensity": 0, "raman_active": false, "kinetic_energy": "O 88%"}, {"frequency_cm-1": 245, "symmetry": "Ag", "relative_intensity": null, "raman_active": true, "kinetic_energy": "O 93%"}, {"frequency_cm-1": 248, "symmetry": "Bg", "relative_intensity": null, "raman_active": true, "kinetic_energy": "O 93%"}, {"frequency_cm-1": 303, "symmetry": "Bg", "relative_intensity": null, "raman_active": true, "kinetic_energy": "O 97%"}, {"frequency_cm-1": 310, "symmetry": "Au (∥ b)", "relative_intensity": 72, "raman_active": false, "kinetic_energy": "O 86%"}, {"frequency_cm-1": 352, "symmetry": "Bu (⊥ b)", "relative_intensity": 99, "raman_active": false, "kinetic_energy": "O 93%", "motion": "stretches Bi–O"}, {"frequency_cm-1": 353, "symmetry": "Ag", "relative_intensity": null, "raman_active": true, "kinetic_energy": "O 98%"}, {"frequency_cm-1": 371, "symmetry": "Bu (⊥ b)", "relative_intensity": 89, "raman_active": false, "kinetic_energy": "O 95%", "motion": "stretches Bi–O"}, {"frequency_cm-1": 371, "symmetry": "Au (∥ b)", "relative_intensity": 4, "raman_active": false, "kinetic_energy": "O 97%", "motion": "stretches Bi–O"}, {"frequency_cm-1": 378, "symmetry": "Bg", "relative_intensity": null, "raman_active": true, "kinetic_energy": "O 96%", "motion": "stretches Bi–O"}, {"frequency_cm-1": 390, "symmetry": "Ag", "relative_intensity": null, "raman_active": true, "kinetic_energy": "O 97%", "motion": "stretches Bi–O"}, {"frequency_cm-1": 397, "symmetry": "Au (∥ b)", "relative_intensity": 27, "raman_active": false, "kinetic_energy": "O 97%", "motion": "stretches Lu–O"}, {"frequency_cm-1": 413, "symmetry": "Bu (⊥ b)", "relative_intensity": 49, "raman_active": false, "kinetic_energy": "O 97%", "motion": "stretches Lu–O"}, {"frequency_cm-1": 420, "symmetry": "Ag", "relative_intensity": null, "raman_active": true, "kinetic_energy": "O 97%", "motion": "stretches Lu–O"}, {"frequency_cm-1": 421, "symmetry": "Au (∥ b)", "relative_intensity": 42, "raman_active": false, "kinetic_energy": "O 94%", "motion": "stretches Bi–O and Lu–O"}, {"frequency_cm-1": 421, "symmetry": "Bg", "relative_intensity": null, "raman_active": true, "kinetic_energy": "O 97%", "motion": "stretches Bi–O and Lu–O"}, {"frequency_cm-1": 443, "symmetry": "Ag", "relative_intensity": null, "raman_active": true, "kinetic_energy": "O 98%", "motion": "stretches Bi–O"}, {"frequency_cm-1": 445, "symmetry": "Au (∥ b)", "relative_intensity": 7, "raman_active": false, "kinetic_energy": "O 97%", "motion": "stretches Lu–O"}, {"frequency_cm-1": 448, "symmetry": "Bu (⊥ b)", "relative_intensity": 10, "raman_active": false, "kinetic_energy": "O 96%", "motion": "stretches Lu–O"}, {"frequency_cm-1": 466, "symmetry": "Ag", "relative_intensity": null, "raman_active": true, "kinetic_energy": "O 99%", "motion": "stretches Lu–O"}, {"frequency_cm-1": 468, "symmetry": "Bg", "relative_intensity": null, "raman_active": true, "kinetic_energy": "O 98%", "motion": "stretches Lu–O"}, {"frequency_cm-1": 489, "symmetry": "Bg", "relative_intensity": null, "raman_active": true, "kinetic_energy": "O 98%", "motion": "stretches Lu–O"}, {"frequency_cm-1": 509, "symmetry": "Bu (⊥ b)", "relative_intensity": 13, "raman_active": false, "kinetic_energy": "O 98%", "motion": "stretches Lu–O"}, {"frequency_cm-1": 527, "symmetry": "Ag", "relative_intensity": null, "raman_active": true, "kinetic_energy": "O 99%", "motion": "stretches Lu–O and Bi–O"}, {"frequency_cm-1": 531, "symmetry": "Bg", "relative_intensity": null, "raman_active": true, "kinetic_energy": "O 99%", "motion": "stretches Lu–O"}, {"frequency_cm-1": 532, "symmetry": "Bu (⊥ b)", "relative_intensity": 21, "raman_active": false, "kinetic_energy": "O 97%", "motion": "stretches Bi–O and Lu–O"}, {"frequency_cm-1": 539, "symmetry": "Au (∥ b)", "relative_intensity": 1, "raman_active": false, "kinetic_energy": "O 98%", "motion": "stretches Bi–O and Lu–O"}, {"frequency_cm-1": 601, "symmetry": "Au (∥ b)", "relative_intensity": 0, "raman_active": false, "kinetic_energy": "O 98%", "motion": "stretches Lu–O"}, {"frequency_cm-1": 626, "symmetry": "Bg", "relative_intensity": null, "raman_active": true, "kinetic_energy": "O 96%", "motion": "stretches Lu–O"}, {"frequency_cm-1": 635, "symmetry": "Ag", "relative_intensity": null, "raman_active": true, "kinetic_energy": "O 100%", "motion": "stretches Lu–O"}]}, "structure": {"cell": {"a": 10.25, "b": 6.096, "c": 10.459, "beta": 108.45}, "sites": [["Lu", "4c", 0.25, 0.25, 0], ["Lu", "4e", 0, 0.2497, 0.25], ["Bi", "8f", 0.1362, 0.1689, 0.6347], ["O", "8f", 0.0774, 0.1713, 0.0792], ["O", "8f", 0.1489, 0.0356, 0.8274], ["O", "8f", 0.1673, 0.4593, 0.368]], "relaxed_in": "r²SCAN", "starting_structure": "a calculated one from the Alexandria database"}, "ground_state": {"method": "r²SCAN", "program": "dft", "energy_above_hull_meV_per_atom": 31, "magnetic_order": "none"}, "notes_on_the_results": {"notes": ["The second strongest line, at 352 cm⁻¹, is 99% as strong as the strongest, so a small error could make them change places.", "The Born charges, as means over directions and each element's atoms, are 3.85 for Lu, 3.63 for Bi and −2.49 for O. A line's dipole needn't follow from the mean Born charges, since their principal values run from 2.64 to 4.71 for Lu, from 2.89 to 4.22 for Bi and from −3.33 to −1.58 for O.", "The remaining notes are on the crystal's structure and ground state.", "The crystal's relaxation began in space group Cc with 20 atoms in the primitive cell, and ended within 0.03 Å of the higher symmetry of space group C2/c.", "Without spin–orbit coupling, a wide gap in r²SCAN of an oxide of Bi is typically within about 10% of the measured edge of absorption."]}, "run_times": {"this_property": ["r²SCAN DFPT Γ-point phonons, permittivity and Born charges with their ground state (20 atoms, 32 k-points, further k-points of its own for the field's response): 71 s on 16 vCPUs (AMD EPYC).", "r²SCAN DFPT Γ-point phonons with their ground state (20 atoms, 108 k-points): 2.6 min on 16 vCPUs (AMD EPYC).", "Together these used 61 vCPU-minutes."]}}